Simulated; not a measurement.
{"formula": "Ta4CoZn", "space_group": "P4/mcc", "property": "relaxed structure and formation energy", "method": {"name": "r²SCAN", "program": "dft", "known_error": "On alloys and other crystals with few anions or none in our tests, it missed measured formation enthalpies by 0.05 eV per atom and volumes by 1.5% on average. Its competing phases and elements may have used any of our builds. Put on one zero, their energies agreed within 0.13 meV per atom in nine of ten, but about one magnetic run in fifty ended in another state."}, "notes": ["A learned potential took the relaxation's first steps, and DFT finished it. No distortion of lower symmetry was looked for, except any that an order of spins or orbitals brings, so the crystal may be unstable against one.", "The values with spin–orbit coupling rest on a further run, with no atom moved. All the others leave it out.", "The hull is built from a list of measured and predicted phases of these elements, in the same method. Most of those were relaxed by a learned potential and then loosely by DFT, which in a few left the potential's cell as it was.", "In our tests the cohesive energies of 22 transition metals missed by 0.4 eV per atom on average, and a compound carries its elements' errors in proportion.", "The states at the Fermi level are averaged over about 0.1 eV.", "The formation energy is relative to bcc Ta, ferromagnetic fcc Co (lower in r²SCAN than its usual form) and hcp Zn.", "Our list of phases has no other structure of this formula, so none was compared.", "r²SCAN puts the magnetic metals Cr, Fe and Co too low in energy beside many of their compounds, so one that has been made can seem unstable, most of all where that element is among its competing phases. In our tests, the formation energies of CoSb, Co₂P, Zr₂Co, HfCo₂, FeGe, FeSi and Cr₃Si lay about 0.1 to 0.2 eV per atom above measured ones, but those of Pt's alloys with Cr or Fe (CrPt₃, FePt, FePt₃ and Fe₃Pt) lay about as far below."], "values": {"formation_energy_eV_per_atom": -0.104, "energy_above_hull_meV_per_atom": 37, "cohesive_energy_eV_per_atom": 6.44, "band_gap_eV": 0.0, "states_at_fermi_level_per_eV_per_atom": 0.81, "unenhanced_sommerfeld_coefficient_mJ_per_K2_per_mol_of_atoms": 1.91, "density_g_per_cm3": 14.67, "volume_Å3_per_atom": 16.0, "magnetic_order": "none", "formation_energy_with_spin_orbit_eV_per_atom": -0.113, "band_gap_with_spin_orbit_eV": 0.0, "states_at_fermi_level_with_spin_orbit_per_eV_per_atom": 0.83, "dimensions_of_bonding": 3, "is_polar": false, "nearest_neighbours_Å": {"Co–Co": 2.49, "Zn–Zn": 2.49, "Ta–Co": 2.57}, "neighbours": {"Ta": "2 Co at 2.57 Å, 2 Zn at 2.73 Å and 11 Ta at 2.78 to 3.44 Å", "Co": "2 Co at 2.49 Å and 8 Ta at 2.57 Å", "Zn": "2 Zn at 2.49 Å and 8 Ta at 2.73 Å"}, "lowest_mixture_of_other_formulas": [{"formula": "Ta2Co", "space_group": "I4/mcm", "share_of_atoms": 0.5, "formation_energy_eV_per_atom": -0.18, "structure_is_from": "the Materials Project"}, {"formula": "Ta4Zn3", "space_group": "P6/mmm", "share_of_atoms": 0.389, "formation_energy_eV_per_atom": -0.128, "structure_is_from": "Alexandria"}, {"formula": "Ta", "space_group": "P-42_1m", "share_of_atoms": 0.111, "formation_energy_eV_per_atom": -0.01, "lies_below_the_elements_reference": true, "structure_is_from": "the Materials Project"}], "energy_above_that_mixture_meV_per_atom": 37}, "structure": {"cell": {"a": 6.211, "c": 4.977}, "sites": [["Ta", "8m", 0.1465, 0.3313, 0], ["Co", "2a", 0, 0, 0.25], ["Zn", "2c", 0.5, 0.5, 0.25]], "relaxed_in": "r²SCAN", "before_relaxation": {"source": "a calculated one from the Alexandria database", "space_group": "P4/mcc", "cell": {"a": 6.256, "c": 5.004}, "sites": [["Ta", "8m", 0.1457, 0.3314, 0], ["Co", "2a", 0, 0, 0.25], ["Zn", "2c", 0.5, 0.5, 0.25]]}}, "notes_on_the_results": {"notes": ["No lower state came from starting with parallel or opposed spins."]}, "run_times": {"relaxation_and_ground_state": ["The learned potential PET-OMat, first guess at the structure, which DFT may not use (12 atoms): 10 s on 4 vCPUs (AMD EPYC).", "r²SCAN single point, 8 runs (12 atoms): from 12 s (48 k-points, spin-polarised) to 36 s (250 k-points, spin-polarised, light settings) on 4 vCPUs (AMD EPYC), summing to 2.8 min.", "r²SCAN single point, 4 runs (24 atoms, spin-polarised, light settings): from 19 s to 26 s (both of those: 128 k-points) on 16 vCPUs (AMD EPYC), summing to 84 s.", "r²SCAN relaxation, 2 runs (12 atoms): 10 s (180 k-points, 5 steps) and 11 s (448 k-points, 3 steps) on 16 vCPUs.", "r²SCAN single point with band energies (12 atoms, 250 k-points, bands at 138 k-points): 14 s on 16 vCPUs (AMD EPYC).", "r²SCAN single point with density of states (12 atoms, 108 k-points, 864-point k-mesh for the density of states): 25 s on 4 vCPUs (AMD EPYC).", "r²SCAN+SOC single point with density of states (12 atoms, 108 k-points, 864-point k-mesh for the density of states): 24 s on 16 vCPUs (AMD EPYC).", "Together these used 52 vCPU-minutes."]}}